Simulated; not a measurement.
{"formula": "KSrTbBr6", "space_group": "P-31c", "property": "refractive index and optical absorption", "method": {"name": "r²SCAN+rVV10 by independent particles, moved to HSE06's gap, without excitons, local fields, phonons or spin–orbit coupling", "program": "our DFT code", "known_error": "We have no test with 4f electrons held in the core, and in our tests on 54 other crystals with direct gaps over 1.2 eV, it missed the refractive index measured below the gap by 3% on average."}, "notes": ["The 4f electrons of Tb are held in the core, so every transition from or to them is missing, and the real crystal can absorb light below these onsets.", "The onsets rest on HSE06's gap, which is too narrow in such halides, and leave out excitons, which lower a real edge and so take back part of that error. In our tests on five, that gap lay from 1.5 eV under the measured edge of absorption to 0.3 above it.", "The remaining notes are on the crystal's structure and ground state.", "Tb is calculated as trivalent, with its 4f electrons held in the core, so their moment and levels are left out. Its PAW file is pslibrary's, regenerated with an added f projector that was set by agreement with VASP.", "The gap in r²SCAN+rVV10 is usually too narrow, but the 4f levels that are left out, above all Pr's and Tb's, can really lie inside a wide gap, and make the real one narrower still."], "values": {"refractive_index_at_long_wavelengths": 1.73, "electronic_permittivity": 2.99, "refractive_index_at_589_nm": 1.76, "refractive_index_at_589_nm_by_polarisation": {"across c": 1.77, "along c": 1.75}, "birefringence_at_long_wavelengths": 0.014, "birefringence_at_589_nm": 0.015, "abbe_number": 32, "onset_of_direct_absorption_at_1_per_μm_eV": 5.78, "onset_above_band_gap_eV": 0.12, "onset_of_direct_absorption_at_10_per_μm_eV": 5.84, "direct_absorption_at_589_nm_per_μm": 0, "efficiency_of_an_ideal_solar_cell_0.5_μm_thick_by_direct_absorption_percent": 0.0}, "structure": {"cell": {"a": 7.59, "c": 13.331}, "sites": [["K", "2b", 0, 0, 0], ["Sr", "2c", "1/3", "2/3", 0.25], ["Tb", "2d", "2/3", "1/3", 0.25], ["Br", "12i", 0.0229, 0.3745, 0.6283]], "relaxed_in": "r²SCAN+rVV10", "starting_structure": "a calculated one from the Alexandria database"}, "ground_state": {"method": "r²SCAN+rVV10", "program": "our DFT code", "energy_above_hull_meV_per_atom": 38, "magnetic_order_without_4f_moments": "none"}, "notes_on_the_results": {"notes": ["Every transition is moved up by 0.75 eV, which makes the least direct gap 5.74 eV, as in HSE06. The band gap in HSE06 is 5.65 eV, and without phonons nothing is absorbed between the two.", "The transition across r²SCAN+rVV10's least direct gap, at M, is forbidden or nearly so: its Kane energy 2|p|²/m is under 0.01 eV. The first transition at that point whose mean Kane energy is 1 eV or more lies 0.49 eV higher.", "The polarisations' onsets lie close together: their spread, from where one reaches 1 per μm to where all do, is 0.02 eV.", "Up to 13 eV, the mean ε₂, smoothed by 0.1 eV, has peaks of 4.7 at 6.4 eV, 4.5 at 8.6 eV and 4.7 at 9.2 eV."]}, "run_times": {"this_property": ["Our DFT code, HSE06 single point with band energies (18 atoms, 12 k-points, bands at 3 k-points): 4.2 min on 16 vCPUs (Intel Xeon).", "Our DFT code, r²SCAN+rVV10 single point with independent-particle optics (18 atoms, 48 k-points, 204 bands, k·p interpolation between the k-points): 3.3 min on 4 vCPUs (Intel Xeon).", "Our DFT code, r²SCAN+rVV10 single point with independent-particle optics (18 atoms, 48 k-points, 1 k-point for the optics, 80 empty bands): 2.0 min on 4 vCPUs (Intel Xeon).", "Together these used 88 vCPU-minutes."]}}